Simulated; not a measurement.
{"formula": "CsCdAuSe2", "space_group": "Cmme", "property": "spin–orbit splittings at the band edges", "method": {"name": "r²SCAN with spin–orbit coupling", "program": "our DFT code", "known_error": "In our tests on 11 semiconductors with no atom heavier than tellurium, r²SCAN's split-off energies were typically 5% under the measured ones (in Carrier and Wei, arXiv:cond-mat/0403409), while its gaps are usually too narrow, and its spin splittings have had only one test against measurement (Sakano et al., arXiv:1205.3005)."}, "notes": ["The bands, and so the gap, were made self-consistent with spin–orbit coupling, with no atom moved.", "The crystal has an inversion, which with time reversal keeps every level twofold, so no band's spins are split.", "Coordinates of k are in the reciprocal axes of the conventional cell.", "The remaining notes are on the crystal's structure and ground state.", "The gap in r²SCAN+rVV10 is typically 20 to 30% too narrow, by our tests."], "values": {"r²SCAN_gap_without_the_coupling_eV": 2.3, "r²SCAN_gap_with_the_coupling_eV": 2.25, "valence_top_at": "zone-boundary point k = (0, 0, 0.5)", "conduction_bottom_at": "Γ", "valence_spin_splitting_meV": 0, "valence_spin_splitting_coefficient_α_eV_Å": 0, "conduction_spin_splitting_meV": 0, "conduction_spin_splitting_coefficient_α_eV_Å": 0}, "structure": {"cell": {"a": 6.638, "b": 14.254, "c": 6.362}, "sites": [["Cs", "4g", 0, 0.25, 0.2735], ["Cd", "4a", 0.25, 0, 0], ["Au", "4d", 0, 0, 0.5], ["Se", "8m", 0, 0.114, 0.7846]], "relaxed_in": "r²SCAN+rVV10", "starting_structure": "a calculated one, made by putting other elements into a structure from the Materials Project or the Crystallography Open Database and relaxing it with the learned potential PET-OMat"}, "ground_state": {"method": "r²SCAN+rVV10", "program": "our DFT code", "energy_above_hull_meV_per_atom": 0, "magnetic_order": "none"}, "repeats": [{"of": "a study of the band edges with spin–orbit coupling", "report": ["VASP calculated the crystal again in r²SCAN with spin–orbit coupling, self-consistently and with no atom moved. VASP's levels were taken at the k-points of our DFT code's edges. The bands without the coupling are our DFT code's.", "Band gap with the coupling: 2.25 eV, indirect, from the zone-boundary point k = (0, 0, 0.5) to Γ. Here k is in the reciprocal axes of the conventional cell.", "Without the coupling, neither edge is a threefold level that lies clear of the other bands, so no split-off energy is given.", "The crystal has an inversion, which with time reversal keeps every level twofold, so no band's spins are split."]}], "notes_on_the_results": {"notes": ["Without the coupling, neither edge is a threefold level that lies clear of the other bands, so no split-off energy is given."]}, "run_times": {"this_property": ["Our DFT code, r²SCAN single point, 2 runs (10 atoms): 8 s (36 k-points) and 17 s (128 k-points) on 4 vCPUs (Intel Xeon).", "Our DFT code, r²SCAN single point with band energies, 3 runs (10 atoms, 36 k-points): from 13 s (bands at 14 k-points) to 23 s (bands at 63 k-points) on 4 vCPUs (Intel Xeon), summing to 52 s.", "Our DFT code, r²SCAN+SOC single point with band energies (10 atoms, 36 k-points, with a search for the band edges over many further k-points): 10 s on 16 vCPUs (AMD EPYC).", "Together these used 7.8 vCPU-minutes."]}}